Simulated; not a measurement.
{"formula": "Pb2NdAl3O8", "space_group": "Pn-3m", "property": "effective masses", "method": {"name": "r²SCAN without spin–orbit coupling or phonons, as the bare bands' conductivity masses, averaged over each edge's carriers at 300 K", "program": "Our DFT code and BoltzTraP2 26.3.1", "known_error": "Without spin–orbit coupling, masses in compounds of Tl, Pb, Bi, Po or At can be far off, and in our tests on two lead chalcogenides were about four times the measured ones or more."}, "notes": ["The distance to the next band is the least at one k-point, among the states within 0.1 eV of the edge.", "Spin–orbit coupling on its heavy atoms can change the masses markedly.", "Real 4f levels, which are left out, can lie within the gap, and then take the place of a band edge.", "The remaining notes are on the crystal's structure and ground state.", "Nd is calculated as trivalent, with its 4f electrons held in the core, so their moment and levels are left out. Its PAW file is pslibrary's, regenerated with an added f projector that was set by agreement with VASP.", "The gap in r²SCAN is usually too narrow, but the 4f levels that are left out, above all Pr's and Tb's, can really lie inside a wide gap, and make the real one narrower still.", "With spin–orbit coupling a gap in r²SCAN is usually too narrow, so it needn't be nearer the real one than the gap without.", "The ground state's values with spin–orbit coupling are our DFT code's without it, plus the changes that VASP finds in r²SCAN, since our DFT code can't add it with our PAW files that hold 4f electrons in the core."], "caution": "The crystal's structure or ground state is in some doubt; see the notes after the results.", "structure": {"origin_choice": 2, "cell": {"a": 9.546}, "sites": [["Pb", "8e", 0.3827, 0.3827, 0.3827], ["Nd", "4b", 0, 0, 0], ["Al", "12f", 0.5, 0.25, 0.75], ["O", "8e", 0.1418, 0.1418, 0.1418], ["O", "24k", 0.0938, 0.0938, 0.7635]], "relaxed_in": "r²SCAN", "starting_structure": "a measured one from the Crystallography Open Database"}, "values": {"electron_mass_mₑ": 0.8, "electron_density_of_states_mass_mₑ": 1.8, "effective_density_of_conduction_states_at_300_K_per_cm3": 5.9e+19, "conduction_bottom_at": "R", "distance_to_the_next_conduction_band_eV": 0.0, "hole_mass_mₑ": 2.9, "hole_density_of_states_mass_mₑ": 6.5, "effective_density_of_valence_states_at_300_K_per_cm3": 4.1e+20, "valence_top_at": "Γ", "distance_to_the_next_valence_band_eV": 0.0}, "ground_state": {"method": "r²SCAN", "program": "our DFT code", "energy_above_hull_meV_per_atom": 16, "magnetic_order_without_4f_moments": "none"}, "notes_on_the_results": {"notes": ["Three bands meet at the conduction bottom, to within 5 meV.", "Three bands meet at the valence top, to within 5 meV.", "The remaining notes are on the crystal's structure and ground state.", "The ground state's band edges weren't searched for again with spin–orbit coupling, so its gap with that may be too wide."]}, "run_times": {"this_property": ["Our DFT code, r²SCAN single point with band energies, 6 runs (56 atoms, 3×3×3 k-mesh): from 11 s (bands at 8 k-points) to 2.0 min (bands at 320 k-points) on 16 vCPUs (AMD EPYC), summing to 6.0 min.", "BoltzTraP2, band interpolation and Boltzmann transport (56 atoms, 11 bands, 183 irreducible k-points): 5 s on 4 vCPUs (AMD EPYC).", "Together these used 96 vCPU-minutes."]}}